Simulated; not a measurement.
{"formula": "Ba4ZrO6", "space_group": "R-3c", "property": "Seebeck coefficient against doping and temperature", "of": {"carriers": "electrons"}, "method": {"name": "Boltzmann equation at a constant relaxation time, on r²SCAN's bands with spin–orbit coupling", "program": "The DFT code and BoltzTraP2 26.3.1", "known_error": "In our only tests with gaps over 1 eV in r²SCAN, on three oxides and TiCoSb, whose gaps reach 2.2 eV, it fell short of all 14 measured coefficients, typically by a third."}, "notes": ["BoltzTraP2 interpolated the bands from 70 k-points that symmetry leaves distinct, and misses further points near the edges by about 3 meV.", "Each mass is that of one parabolic band with as many electrons and the same conductivity or Seebeck coefficient.", "The values without an axis are for grains of all orientations side by side.", "While one sign of carrier conducts, the coefficient depends on how the relaxation time changes with energy, and not on its length. The second set of values has scattering in proportion to the density of states, which in doped crystals missed measurements by more, nearly always falling short, and sometimes had the wrong sign.", "Doping only moves the Fermi level in the static crystal's bands, which is crude at 10²¹ per cm³. Phonon drag and polarons are left out, and whether the crystal can be so doped or so heated isn't calculated.", "The remaining notes are on the crystal's structure and ground state.", "The gap in r²SCAN is typically 20 to 30% too narrow, by our tests."], "caution": "Some of these results are doubtful; see the notes after them.", "structure": {"cell": {"a": 10.412, "c": 12.926}, "sites": [["Ba", "6a", 0, 0, 0.25], ["Ba", "18e", 0.3611, 0, 0.25], ["Zr", "6b", 0, 0, 0], ["O", "36f", 0.0234, 0.1772, 0.4036]], "relaxed_in": "r²SCAN", "starting_structure": "a calculated one from the Materials Project"}, "values": {"net_doping_per_cm3": [1e+18, 1e+19, 1e+20, 1e+21], "seebeck_coefficient_microvolt_per_K": {"300 K": [-753, -554, -356, -152], "600 K": [-792, -594, -395, -192], "900 K": [-813, -615, -416, -215]}, "seebeck_coefficient_with_scattering_by_density_of_states_microvolt_per_K": {"300 K": [-741, -543, -347, -164], "600 K": [-802, -603, -405, -204], "900 K": [-826, -628, -429, -228]}, "seebeck_coefficient_by_axis_microvolt_per_K": {"a": {"300 K": [-745, -547, -348, -143], "600 K": [-787, -588, -390, -188], "900 K": [-810, -612, -413, -212]}, "c": {"300 K": [-774, -576, -378, -175], "600 K": [-805, -606, -407, -202], "900 K": [-821, -623, -424, -221]}}, "conductivity_over_relaxation_time_1e18_per_ohm_m_s": {"300 K": [0.005, 0.05, 0.5, 5.3], "600 K": [0.005, 0.05, 0.49, 4.9], "900 K": [0.0047, 0.047, 0.47, 4.6]}, "conductivity_over_relaxation_time_by_axis_1e18_per_ohm_m_s": {"a": {"300 K": [0.0055, 0.055, 0.56, 5.7], "600 K": [0.0052, 0.052, 0.52, 5.0], "900 K": [0.0048, 0.048, 0.48, 4.6]}, "c": {"300 K": [0.0039, 0.039, 0.39, 4.5], "600 K": [0.0045, 0.045, 0.45, 4.6], "900 K": [0.0044, 0.044, 0.44, 4.4]}}, "fermi_level_above_the_conduction_band_bottom_eV": {"300 K": [-0.16, -0.1, -0.04, 0.03], "600 K": [-0.37, -0.25, -0.13, 0.0], "900 K": [-0.59, -0.41, -0.23, -0.04]}, "conductivity_mass_in_electron_masses": {"300 K": [5.7, 5.7, 5.6, 5.3], "600 K": [5.7, 5.7, 5.7, 5.8], "900 K": [6.0, 6.0, 6.1, 6.2]}, "seebeck_mass_in_electron_masses": {"300 K": [7.5, 7.5, 7.4, 6.2], "600 K": [5.1, 5.1, 5.0, 4.5], "900 K": [4.0, 4.0, 3.9, 3.6]}, "highest_power_factor_over_relaxation_time_1e10_W_per_m_K2_s": {"300 K": 13, "600 K": 18, "900 K": 21}, "doping_at_that_power_factor_per_cm3": {"300 K": 8e+20, "600 K": 1e+21, "900 K": 1e+21}, "seebeck_coefficient_at_that_power_factor_microvolt_per_K": {"300 K": -177, "600 K": -192, "900 K": -215}, "gap_of_these_bands_eV": 3.59}, "ground_state": {"method": "r²SCAN", "program": "dft", "energy_above_hull_meV_per_atom": 53, "magnetic_order": "none"}, "notes_on_the_results": {"notes": ["The electrons are so heavy that they may hop rather than move in bands, which the calculation assumes.", "The bands have a gap of 3.59 eV, against a gap of 3.59 eV without spin–orbit coupling.", "Within 0.3 eV of their bottom, the conduction bands have minima at Γ (one valley).", "The highest power factor is sought among the dopings of 10¹⁷ to 10²¹ per cm³ that give the coefficient the carriers' own sign, and leave the Fermi level within 0.5 eV of the gap. At 600 and 900 K it is still rising at one of those limits."]}, "run_times": {"this_property": ["r²SCAN+SOC single point with band energies, 2 runs (22 atoms, 3×3×3 k-mesh): 16 s (bands at 16 k-points) and 67 s (bands at 82 k-points) on 16 vCPUs (AMD EPYC).", "BoltzTraP2, band interpolation and Boltzmann transport (22 atoms, 27 bands, 70 irreducible k-points): 6 s on 4 vCPUs (AMD EPYC).", "BoltzTraP2, band interpolation and search for valleys (22 atoms, 27 bands, 70 irreducible k-points): 2 s on 4 vCPUs (AMD EPYC).", "Together these used 23 vCPU-minutes."]}}